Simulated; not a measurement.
{"formula": "Ca2MgO3", "space_group": "P-3m1", "property": "lattice thermal conductivity", "of": {"temperature_K": 600}, "method": {"name": "the phonons' Boltzmann equation with three-phonon, four-phonon and isotope scattering, and wave-like tunnelling between branches, on forces from r²SCAN", "program": "The DFT code, phono3py 4.13 and FourPhonon 1.3, with our own scripts for the force constants", "known_error": "In our test of r²SCAN near 300 K on 7 crystals with such strongly damped phonons, it was typically a factor of 1.4 from the measured value, and mostly too low."}, "notes": ["Ca and Mg are ordered here on sites with like surroundings, over which a real sample may mix them at random. The conductivity is the ordered model's. Scattering by disorder is left out, so the disordered alloy's may be several times lower, above all where it mixes unlike masses.", "The conductivity is a mean over directions, for the perfect lattice as it is at 0 K, whether or not that survives to this temperature.", "The force constants were fitted to the forces in 124 randomly displaced supercells, with Born charges found by perturbation theory with r²SCAN.", "The strongest bonds set the cubic forces' share, which says little of a loosely held atom.", "The carriers' medians are weighted by the heat that each mode carries, and that of the free path needn't be the product of the other two. These medians follow whichever modes still carry the heat, so more scattering can raise them.", "Branches are counted from the lowest at each wavevector.", "The phonons' mesh has 2,023 wavevectors, and a listed mode's share of the heat is that of all its equivalent wavevectors together. The modes nearest Γ also stand for the longer waves that the mesh misses, so their shares, and those of the lowest frequencies, depend on the mesh. The four-phonon rates are sampled at random, so the lifetime and share of a mode that is scattered mostly that way can be far off.", "Tunnelling between branches is in the conductivity, and is left out of the shares of the heat and of the medians.", "The grains' walls are taken to scatter every phonon. The values by axis within one grain have the bulk crystal's tunnelling.", "An element's sites are numbered in the order in which the structure lists them.", "Wavevectors q are in the reciprocal axes of the conventional cell.", "The remaining notes are on the crystal's structure and ground state.", "The gap in r²SCAN is typically 20 to 30% too narrow, by our tests."], "caution": "Some of these results are doubtful; see the notes after them.", "structure": {"cell": {"a": 3.257, "c": 7.999}, "sites": [["Ca", "2d", "1/3", "2/3", 0.323], ["Mg", "1a", 0, 0, 0], ["O", "1b", 0, 0, 0.5], ["O", "2d", "1/3", "2/3", 0.8536]], "relaxed_in": "r²SCAN", "starting_structure": "a calculated one from the Open Quantum Materials Database"}, "values": {"conductivity_W_per_m_K": 5.1, "conductivity_by_axis_W_per_m_K": {"a": 4.8, "b": 4.8, "c": 5.7}, "isotopically_pure_conductivity_W_per_m_K": 5.1, "conductivity_in_100_nm_grains_W_per_m_K": 4.4, "conductivity_by_axis_within_one_100_nm_grain_W_per_m_K": {"a": 4.3, "b": 4.3, "c": 4.7}, "frequency_below_which_heat_is_carried_in_100_nm_grains_cm-1": {"50%": 178, "90%": 362}, "percent_of_heat_by_the_lowest_three_branches_in_100_nm_grains": 49, "lattice_thermal_diffusivity_mm2_per_s": 1.6, "isochoric_heat_capacity_MJ_per_m3_K": 3.21, "heat_carriers": {"median_free_path_nm": 5.8, "median_speed_km_per_s": 4.5, "median_lifetime_ps": 1.2, "percent_of_heat_capacity_that_carries_half_the_heat": 2.3}, "frequency_below_which_heat_is_carried_cm-1": {"50%": 160, "90%": 338}, "percent_of_heat_by_frequency_cm-1": {"0 to 50": 9, "50 to 100": 23, "100 to 150": 14, "150 to 200": 15, "200 to 250": 15, "250 to 300": 12, "300 to 350": 2, "350 to 400": 4, "400 to 450": 2, "over 450": 3}, "percent_of_heat_by_branch": {"1": 10, "2": 25, "3": 20, "4": 9, "5": 7, "6": 6, "7 to 18": 24}, "modes_that_carry_the_most_heat": [{"branch": 2, "at": "q = (1/17, 0, 1/7)", "equivalent_wavevectors": 6, "frequency_cm-1": 47, "speed_km_per_s": 5.0, "lifetime_ps": 24, "percent_of_heat": 3.5}, {"branch": 3, "at": "q = (0, 0, 1/7)", "equivalent_wavevectors": 2, "frequency_cm-1": 52, "speed_km_per_s": 8.7, "lifetime_ps": 18, "percent_of_heat": 2.9}, {"branch": 3, "at": "q = (1/17, 0, 0)", "equivalent_wavevectors": 6, "frequency_cm-1": 56, "speed_km_per_s": 8.1, "lifetime_ps": 6.0, "percent_of_heat": 2.8}, {"branch": 3, "at": "q = (0, 1/17, 1/7)", "equivalent_wavevectors": 6, "frequency_cm-1": 78, "speed_km_per_s": 8.4, "lifetime_ps": 6.1, "percent_of_heat": 2.5}, {"branch": 1, "at": "q = (1/17, 0, 1/7)", "equivalent_wavevectors": 6, "frequency_cm-1": 46, "speed_km_per_s": 5.0, "lifetime_ps": 12, "percent_of_heat": 1.7}, {"branch": 2, "at": "q = (0, 1/17, 2/7)", "equivalent_wavevectors": 6, "frequency_cm-1": 72, "speed_km_per_s": 5.2, "lifetime_ps": 13, "percent_of_heat": 1.5}, {"branch": 2, "at": "q = (0, 1/17, 1/7)", "equivalent_wavevectors": 6, "frequency_cm-1": 46, "speed_km_per_s": 5.0, "lifetime_ps": 9.1, "percent_of_heat": 1.3}, {"branch": 2, "at": "q = (1/17, 1/17, 0)", "equivalent_wavevectors": 6, "frequency_cm-1": 62, "speed_km_per_s": 5.1, "lifetime_ps": 9.3, "percent_of_heat": 1.2}], "heat_capacity_weighted_anharmonic_linewidth_percent_of_frequency": 5.3, "cubic_forces_at_classical_thermal_displacements_percent_of_harmonic": 19, "four_phonon_percent_of_heat_carrying_phonons_scattering": 21, "tunnelling_percent_of_conductivity": 11}, "ground_state": {"method": "r²SCAN", "program": "dft", "energy_above_hull_meV_per_atom": 80, "magnetic_order": "none"}, "notes_on_the_results": {"notes": ["The conductivity would be 30% higher without four-phonon scattering, and 1% lower in the relaxation-time approximation.", "Our own correction for the longest sound waves, which phono3py's mesh samples poorly, gives 7% of the conductivity.", "Tunnelling isn't calculated again for the mean values without four-phonon scattering, with one isotope of each element and in grains, but is held at 0.58 W/(m K).", "By the fitted force constants, the lowest optical mode at Γ is 166 cm⁻¹, moving the atoms mostly perpendicular to c, with 87% of its kinetic energy on Ca and 13% on O (13% on O2); and the lowest mode of the waves that double the cell, at A, is 94 cm⁻¹, moving the atoms mostly perpendicular to c, with 75% of its kinetic energy on Ca and 25% on O (15% on O1 and 10% on O2).", "At 600 K its phonons are strongly damped. Heat then also shifts their frequencies, which is left out, and can change the value by a third or more.", "A separate calculation of its harmonic spectrum, by frozen waves, found no imaginary mode at its own wavevectors."]}, "run_times": {"this_property": ["Drawing of randomly displaced supercells: 1 s on 4 vCPUs (AMD EPYC).", "r²SCAN single point, 128 runs: from 7 s (18 atoms, 16 k-points) to 16 s (30 atoms, 16 k-points) on 4 vCPUs (AMD EPYC), summing to 23 min.", "r²SCAN DFPT permittivity and Born charges with their ground state (6 atoms, 144 k-points, further k-points of its own for the field's response): 7 s on 4 vCPUs (Intel Xeon 6975P-C).", "phono3py and FourPhonon, phonon Boltzmann transport with three-phonon scattering and randomly sampled four-phonon processes, after a fit of force constants to given forces (6 atoms, 2,023 three-phonon q-points): 2.0 min on 16 vCPUs (Intel Xeon).", "Together these used 2.1 vCPU-hours."]}}